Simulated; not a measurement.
{"formula": "W2CoRh5", "space_group": "Amm2", "property": "Bader charges", "method": {"name": "r²SCAN, with Bader's analysis of the density", "program": "our DFT code", "known_error": "In our tests on over 100 crystals, our DFT code's and VASP's mean charges of an element differed by 0.01 e in the median, and by about 0.3 e at most, in perchlorates, where our DFT code's match a calculation with all the electrons."}, "notes": ["Sites are numbered by element in the order of the structure's list, and are given only where an element's atoms differ by 0.05 e or more.", "A Bader charge is not an oxidation state: in a salt it's usually smaller, and in an alloy it also counts how the atoms share the space.", "Our own script averages the atoms' charges, and gives any maximum of the density on a bond between two like atoms of a non-metal or metalloid to those atoms.", "Electrons between the atoms, as in an electride, count as an atom's unless the density has a maximum there.", "The values leave out spin–orbit coupling.", "The remaining notes are on the crystal's structure and ground state.", "r²SCAN puts the magnetic metals Cr, Fe and Co too low in energy beside many of their compounds, so one that has been made can seem unstable, most of all where that element is among its competing phases.", "r²SCAN can give a metal moments that are too large, or that the real one lacks, and can choose the wrong order."], "values": {"mean_charges_e": {"W": 1.06, "Co": 0.13, "Rh": -0.45}, "charges_of_unlike_sites_e": {"Rh1": -0.38, "Rh2": -0.46, "Rh3": -0.47}, "mean_basin_volumes_Å3": {"W": 13.2, "Co": 10.8, "Rh": 14.5}}, "structure": {"cell": {"a": 4.322, "b": 5.424, "c": 9.377}, "sites": [["W", "2a", 0, 0, 0], ["W", "2b", 0.5, 0, 0.3376], ["Co", "2a", 0, 0, 0.5007], ["Rh", "2b", 0.5, 0, 0.8317], ["Rh", "4d", 0, 0.25, 0.2524], ["Rh", "4e", 0.5, 0.247, 0.5797]], "relaxed_in": "r²SCAN", "starting_structure": "a calculated one from the Open Quantum Materials Database"}, "ground_state": {"method": "r²SCAN", "program": "our DFT code", "energy_above_hull_meV_per_atom": 23, "magnetic_order": "ferromagnetic"}, "run_times": {"this_property": ["Our DFT code, r²SCAN single point with Bader charges (8 atoms, 1,344 k-points, spin-polarised): 97 s on 16 vCPUs (AMD EPYC)."]}}